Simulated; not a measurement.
{"formula": "Sr6Te5Se", "space_group": "C2/m", "property": "large polarons", "method": {"name": "r²SCAN+rVV10, by Fröhlich's model and Feynman's solution of it, from the band masses, the Born charges and the vibrations at Γ, with the response to a field in r²SCAN", "program": "dft", "known_error": "In our tests on six simple semiconductors and halides, the electrons' coupling lay within 20% of the value that follows from measurements in five (listed by Devreese, arXiv:cond-mat/0004497) and was half of it in CuCl (whose measured phonon we took from memory), and holes, edges of d or f bands and compounds of Pb, Bi or Po weren't tested."}, "notes": ["Spin–orbit coupling is left out. Where an edge is made of the levels of Te or Se, other than s levels, it can change that carrier's mass severalfold, and the other values change with the mass.", "Masses are in electron masses, at the polar phonons' energy from each band edge, and α is the Fröhlich coupling. The model leaves out short-range forces, which can trap a carrier whatever its α.", "Here k is in the reciprocal vectors of the cell that is given.", "The remaining notes are on the crystal's structure and ground state.", "The gap in r²SCAN+rVV10 is typically 20 to 30% too narrow, by our tests.", "With spin–orbit coupling a gap in r²SCAN+rVV10 is usually too narrow, so it needn't be nearer the real one than the gap without."], "values": {"electron_frohlich_coupling": null, "electron_polaron_binding_meV": null, "electron_polaron_mass_m_e": null, "hole_frohlich_coupling": 1.76, "hole_polaron_binding_meV": 38, "hole_polaron_mass_m_e": 0.94, "mean_longitudinal_polar_phonon_meV": 21}, "structure": {"cell": {"a": 8.083, "b": 13.996, "c": 8.078, "beta": 109.49}, "sites": [["Sr", "4i", 0.259, 0, 0.7451], ["Sr", "8j", 0.2429, 0.3385, 0.7443], ["Te", "2a", 0, 0, 0], ["Te", "4g", 0, 0.3309, 0], ["Te", "4h", 0, 0.1664, 0.5], ["Se", "2d", 0, 0.5, 0.5]], "relaxed_in": "r²SCAN+rVV10", "starting_structure": "a calculated one from the Alexandria database"}, "ground_state": {"method": "r²SCAN+rVV10", "program": "dft", "energy_above_hull_meV_per_atom": 11, "magnetic_order": "none"}, "notes_on_the_results": {"notes": ["ε∞ is 5.28 and ε₀ is 10.4, and 1/ε∞ − 1/ε₀, as a mean over directions, is 0.0932. The longitudinal polar modes that screen most lie at about 22 meV.", "Electrons, at the zone-boundary point k = (0.5, 0.5, −0.5): the conductivity mass is 0.35, and α uses ⟨√m⟩² = 0.40. Summed over the polar modes, α is 1.50, and with a mean phonon of 21 meV the length √(ħ/2mω) is 21.2 Å. The polaron is bound by 32.3 meV, and its mass is 0.48. With the band's anisotropy, the coupling adds to the polaron's mass, to first order, as α = 1.70 would in a round band. By direction and band, the masses run from about 0.26 to 1.3 or more, so one mass stands for them only roughly. None of these numbers for the electrons counts as a value, since in r²SCAN+rVV10 another valley at the zone-boundary point k = (0, 1, 0), or a flat stretch of the band, lies within 0.05 eV of their edge, and the model leaves that out.", "Holes, at Γ: the conductivity mass is 0.67, and α uses ⟨√m⟩² = 0.55, over 3 bands. Summed over the polar modes, α is 1.76, and with a mean phonon of 21 meV the length √(ħ/2mω) is 18.0 Å. The polaron is bound by 38.1 meV, and its mass is 0.94. The bands' mixing, which is left out, would make the polaron heavier. By direction and band, the masses run from about 0.20 to 1.0 or more, so one mass stands for them only roughly.", "Each band within 0.12 eV of an edge is calculated out to 0.4 Å⁻¹ from it, and interpolated smoothly between the calculated directions. The conductivity mass is from the carriers' mean squared speed in those bands, by Boltzmann's weights. Their kT is set to two fifths of the phonons' energy, so that a parabolic band's current would be carried at that energy.", "For the coupling and the range of masses, a band is taken as a parabola in each direction, which understates α and the polaron's mass where it flattens further out. Where it doesn't reach the phonons' energy, the parabola is fitted where it comes nearest to that, and is rough. In the coupling, a split-off band counts by its Boltzmann factor at 300 K, or is left out if it's over 0.04 eV away and flat in some direction. A polaron's mass is the conductivity mass times the factor that Feynman's whole solution gives for the ellipsoid that best fits its band."]}, "run_times": {"this_property": ["r²SCAN+rVV10 finite-difference Γ-point phonons with their ground state (12 atoms, 36 k-points): 2.5 min on 16 vCPUs (Intel Xeon).", "r²SCAN DFPT permittivity and Born charges with their ground state (12 atoms, 36 k-points, further k-points of its own for the field's response): 31 s on 16 vCPUs (AMD EPYC).", "r²SCAN+rVV10 single point with band energies, 2 runs (12 atoms, 3×3×3 k-mesh): 16 s (bands at 189 k-points) and 18 s (bands at 105 k-points) on 16 vCPUs.", "r²SCAN+rVV10 single point with band energies, 2 runs (12 atoms, 3×3×3 k-mesh, bands at 15 k-points): 32 to 33 s each on 4 vCPUs (Intel Xeon).", "Together these used 61 vCPU-minutes."]}}